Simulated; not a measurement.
{"formula": "SrTe2F10", "space_group": "C2/c", "property": "doping limits", "method": {"name": "r²SCAN+rVV10 supercells of the charged native defects, at one k-point, corrected for their size, and set against HSE06's band edges", "program": "VASP 6.6.1, with our DFT code for the band edges and the permittivity, and pydefect 0.10.1 for the correction", "known_error": "Where two crystals' limits differed by 0.75 eV or more, the one with the lower value had reached the higher measured carrier density in 26 of 26 p-type pairs, mostly against three oxides, and 36 of 47 n-type ones, and in wide gaps the limits can be too hopeful by 0.7 eV or more."}, "notes": ["A limit is the Fermi level at which the first of these native defects costs nothing, and says nothing of whether a dopant dissolves or is shallow. The growth may be as rich in F as the element is at 0 K, and isn't limited by the hot gas.", "The remaining notes are on the crystal's structure and ground state.", "The gap of a halide in r²SCAN+rVV10 is typically 25 to 35% too narrow, by our tests."], "caution": "Some of these results are doubtful; see the notes after them.", "values": {"host_band_gap_eV": 6.56, "p_type_limit_above_valence_band_eV": null, "n_type_limit_below_conduction_band_eV": 2.44, "growth_for_these_limits": "the best for each doping", "are_only_lower_bounds": true}, "structure": {"cell": {"a": 16.938, "b": 4.642, "c": 9.758, "beta": 110.91}, "sites": [["Sr", "4e", 0, 0.0509, 0.25], ["Te", "8f", 0.1578, 0.4648, 0.5598], ["F", "8f", 0.0587, 0.251, 0.5502], ["F", "8f", 0.0692, 0.4181, 0.8636], ["F", "8f", 0.1055, 0.2657, 0.1567], ["F", "8f", 0.1653, 0.1006, 0.4532], ["F", "8f", 0.2019, 0.2629, 0.7459]], "relaxed_in": "r²SCAN+rVV10", "starting_structure": "a calculated one from the Open Quantum Materials Database"}, "ground_state": {"method": "r²SCAN+rVV10", "program": "our DFT code", "energy_above_hull_meV_per_atom": 0, "magnetic_order": "none"}, "notes_on_the_results": {"notes": ["The limits are from vacancies of Sr, Te and F; the vacancy of a whole TeF₅ ion; interstitial Sr, Te and F; the antisites F on Sr, F on Te, Sr on F, Te on F, Te on Sr and Sr on Te. Of the sites of F, only three were calculated. Net charges are in brackets, with any spin. With its electrons paired, each is taken at its usual charges, or, if it has none, at growing charges of both signs, up to one that is too great for it, and beyond 4 only as far as its ions' full charges lead. Unpaired electrons are tried where one of those states has a level for them. A listed state needn't be the defect's stable one anywhere in the gap, and at a high charge may include carriers that the host traps beside it. No molecular ion was calculated as an interstitial. The supercell has 78 atoms, and its images lie 9.8 Å apart. There, at one mean-value k-point, away from Γ, VASP relaxed 113 defect structures with PBEsol, and then, with r²SCAN+rVV10, each defect's best at each charge that it held. A relaxation stops, often at its first step in the second functional, once it is predicted to gain under 4 meV more in the first or 8 meV in the second, and that gain is counted. One that runs out of steps may have up to 50 meV left. The size correction (after Kumagai and Oba) uses a static permittivity of 7.6 to 13.2 by axis.", "Aligned by the mean electrostatic potential, HSE06's valence-band top lies 0.64 eV below r²SCAN+rVV10's, and its conduction-band bottom 0.41 eV above r²SCAN+rVV10's, whose gap is 5.51 eV with the supercell's settings. These values leave out spin–orbit coupling, which narrows the ground state's gap by 0.10 eV. The chemical potentials are bounded by the crystal's competing phases, calculated in our DFT code with r²SCAN+rVV10 at 0 K. Any lower form of its own formula is ignored.", "p-type limit: not settled, since a calculation gave no energy for Te on Sr (4+) and the whole cell rearranged around Te on Sr (2+), which might pin first. The structures that did settle put it at 1.45 eV or more, counted from the valence-band top into the gap. With the Fermi level at that value, the F vacancy (+) costs nothing. This is with chemical potentials, counted from the elements at 0 K, of −8.88 eV for Sr, −3.66 eV for Te and −1.98 eV for F, in equilibrium with solid SrF₂ from the Materials Project and solid TeF₆ from the Materials Project.", "In that growth, with the Fermi level at the valence-band top, the formation energies, in the order in which the donors would pin it, are −1.45 eV for the F vacancy (+), −0.79 eV for the TeF₅ vacancy (+), −1.99 eV for Sr on F (3+), −0.61 eV for interstitial F (+), −0.32 eV for interstitial Sr (2+), −0.26 eV for interstitial Te (4+), 0.99 eV for Te on F (3+), 1.55 eV for Sr on F (2+, spin 1/2), 3.07 eV for interstitial Sr (+, spin 1/2) and 5.09 eV for Te on F (+). For a lower form of interstitial Sr (2+), interstitial Te (6+), a lower form of interstitial Te (4+), interstitial Te (3+), F on Sr (+), F on Sr (3+), Sr on F (+), a lower form of Te on F (3+), Te on F (5+), Te on F (2+) and Te on F (4+) there is only a rough estimate from PBEsol, by which each would pin the Fermi level later. Around the F vacancy (+), its nearest Te (at first 1.92 Å away) moves about 0.35 Å outwards.", "n-type limit: 2.44 eV, counted from the conduction-band bottom into the gap. With the Fermi level there, the Sr vacancy (2−) costs nothing. This is in the growth that favours n-type doping most, with chemical potentials, counted from the elements at 0 K, of −7.05 eV for Sr, 0.00 eV for Te and −2.90 eV for F, in equilibrium with elemental Te and solid SrF₂ from the Materials Project.", "In that growth, with the Fermi level at the conduction-band bottom, the formation energies, in the order in which the acceptors would pin it, are −4.88 eV for the Sr vacancy (2−), −6.34 eV for F on Sr (3−), −3.99 eV for Sr on Te (2−), −1.75 eV for interstitial F (−), −1.15 eV for the F vacancy (−), −2.04 eV for F on Sr (2−, spin 1/2), −1.24 eV for Te on F (2−, spin 1/2), 0.08 eV for Te on F (−), 0.51 eV for F on Te (3−), 0.72 eV for Sr on Te (−, spin 1/2), 1.01 eV for the Sr vacancy (−, spin 1/2), 4.84 eV for F on Te (2−, spin 1/2) and 4.23 eV for F on Sr (−). For the Te vacancy (4−), F on Te (5−), F on Te (4−), Sr on F (−), Sr on F (3−) and Te on F (3−) there is only a rough estimate from PBEsol, by which each would pin the Fermi level later. Around the Sr vacancy (2−), its 12 nearest F (at first 2.49 to 2.89 Å away) move by up to 0.3 Å outwards.", "HSE06 often falls short in a gap this wide. DD-RSH-CAM, a hybrid whose exact exchange follows the crystal's screening in r²SCAN, puts the band edges 9.1 eV apart, by our DFT code and without spin–orbit coupling. With its edges in place of HSE06's, the same defects would give an n-type limit of 3.31 eV. That can't be trusted across so large a difference, but the limits from HSE06 are probably too hopeful.", "F on Te (+), F on Te (3+) and F on Te (−) are left out, since each gave no energy, so a limit may in truth lie deeper in the gap. One of the runs for each of F on Sr (3+), F on Sr (3−) and F on Te (5−) gave no usable energy, so a cheaper form may have been missed. A hole or an electron in a wide orbital that is made of a band's own states is taken to move with that band's edge from r²SCAN to HSE06. The formation energies above include that change, which is 0.64 eV for the Sr vacancy (−, spin 1/2)."]}, "run_times": {"this_property": ["Our DFT code, r²SCAN single point (26 atoms, 36 k-points): 19 s on 4 vCPUs (AMD EPYC).", "Our DFT code, r²SCAN single point (26 atoms, 108 k-points): 11 s on 16 vCPUs (AMD EPYC).", "Our DFT code, r²SCAN single point with band energies, 3 runs (26 atoms, 36 k-points): from 8 s (bands at 15 k-points) to 17 s (bands at 33 k-points) on 16 vCPUs (AMD EPYC), summing to 38 s.", "Our DFT code, HSE06 single point with band energies (26 atoms, 16 k-points, bands at 4 k-points): 89 s on 16 vCPUs (AMD EPYC).", "Our DFT code, r²SCAN single point with band energies (26 atoms, 60 k-points, bands at 4 k-points): 8 s on 16 vCPUs (AMD EPYC).", "Our DFT code, r²SCAN DFPT Γ-point phonons, permittivity and Born charges with their ground state (26 atoms, 36 k-points, further k-points of its own for the field's response): 61 s on 16 vCPUs (AMD EPYC).", "pydefect, finite-size charge corrections, 126 runs: 2 to 4 s each on 4 vCPUs, summing to 5.6 min.", "Our DFT code, r²SCAN DFPT permittivity and Born charges with their ground state (26 atoms, 36 k-points, further k-points of its own for the field's response): 22 s on 16 vCPUs (AMD EPYC).", "Our DFT code, RPA@r²SCAN dielectric matrix at one q-point with its ground state (26 atoms, 3 k-points, 1,495 empty bands, 150 eV screening cutoff): 47 s on 16 vCPUs (AMD EPYC).", "Our DFT code, DD-RSH-CAM single point (26 atoms, 16 k-points): 64 s on 16 vCPUs (Intel Xeon).", "Our DFT code, DD-RSH-CAM's screened stand-in single point with band energies (26 atoms, 16 k-points, bands at 4 k-points): 3.3 min on 16 vCPUs (Intel Xeon).", "Its runs, timed or not, include those on the perfect crystal, and any on an element, but not those behind its hull of competing phases."]}}